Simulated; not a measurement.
{"formula": "Sc2HfVO6", "space_group": "R3", "property": "magnetic ordering temperature, exchange couplings and magnons", "method": {"name": "r²SCAN+U (U = 1 eV on V) fit to collinear orders' energies, with a classical Monte Carlo", "program": "The DFT code and UppASD 6.0.2", "known_error": "On oxides and fluorides with a U it was mostly too low, and came within a quarter of the measured ordering temperature for 7 of 9 in our first test but only 1 of 11 in a second, where it gave 0.1 to 2 times the measured one, and it was far too high for a ferromagnetic iodide."}, "notes": ["These values belong to the calculated collinear order, which may well not be the real one, and another order would have others.", "The couplings are from the energies of collinear orders, with the relaxed crystal held. 14 runs were made, in cells of up to 40 atoms. The k-meshes have 24 to 49 points.", "The model leaves out anisotropy, which can hold a collinear order against a small gain.", "The Curie–Weiss temperature is much rougher than an ordering temperature, and can have the wrong sign where couplings compete.", "A coupling's neighbours are the number of such pairs that an atom of its first site has, on average.", "With the same couplings, quantum spins S would have mean-field and Curie–Weiss temperatures (S + 1)/S times as large as these classical ones.", "With a U the couplings and magnons may still be too strong. Classical spins order too low, which can hide that in the temperature.", "The values leave out spin–orbit coupling.", "The remaining notes are on the crystal's structure and ground state.", "In our tests on oxides, the gap in r²SCAN with a U missed measured ones by 0.5 eV on average, and was about as often too wide as too narrow.", "r²SCAN+U can choose the wrong magnetic order, or give one to a crystal that really has none."], "caution": "Some of these results are doubtful; see the notes after them.", "values": {"neel_temperature_K": null, "mean_field_temperature_K": null, "curie_weiss_temperature_K": -28, "model_keeps_the_order": false, "magnon_bandwidth_meV": null, "mean_spins_with_what_they_induce_μB": {"V": 3.0}, "chief_couplings": [{"pair": "V–V", "distance_Å": 5.33, "neighbours": 6, "spins": "67% opposed", "J_meV": -0.8}, {"pair": "V–V", "distance_Å": 5.68, "neighbours": 6, "spins": "67% opposed", "J_meV": -0.35}, {"pair": "V–V", "distance_Å": 7.79, "neighbours": 6, "spins": "parallel", "J_meV": -0.01}, {"pair": "V–V", "distance_Å": 9.24, "neighbours": 6, "spins": "67% opposed", "J_meV": -0.02}]}, "structure": {"cell": {"a": 5.333, "c": 14.326}, "sites": [["Sc", "3a", 0, 0, 0], ["Sc", "3a", 0, 0, 0.4956], ["Hf", "3a", 0, 0, 0.2076], ["V", "3a", 0, 0, 0.7025], ["O", "9b", 0.0061, 0.7091, 0.1052], ["O", "9b", 0.0312, 0.3581, 0.2695]], "relaxed_in": "r²SCAN+U (U = 1 eV on V)", "starting_structure": "a calculated one from the Alexandria database"}, "ground_state": {"method": "r²SCAN+U", "program": "dft", "energy_above_hull_meV_per_atom": 47, "magnetic_order": "antiferromagnetic"}, "notes_on_the_results": {"notes": ["They are fitted to E = −Σ J e·e over pairs of unit vectors, so a positive J favours parallel spins. There are 4 couplings, out to 9.2 Å, which take in those of longer bonds. The fit misses the energies by 0.01 meV per spin, where those energies span 4.7 meV per spin.", "All of one atom's couplings add up to: V +2.26 meV. In such a sum each counts as positive where it favours this order. In the model, parallel spins lie 4.7 meV per spin above this order, with the structure held.", "Cooled in UppASD, the model ends in a spiral or canted state, 0.10 meV per spin below this order. That gain is 8.4% of the cooled state's energy. In that state the V–V pairs at 5.33 Å that are parallel in this order have a mean cosine of −0.87, and the V–V pairs at 5.33 Å that are opposed in this order have a mean cosine of −0.26.", "In a classical Monte Carlo (UppASD) the cooled state orders at 3.0 K, against 9.6 K in mean field. Since that state isn't the collinear order that was calculated, neither of its temperatures is given as a value."]}, "run_times": {"this_property": ["r²SCAN+U single point, 12 runs (spin-polarised): from 11 s (20 atoms, 36 k-points) to 38 s (40 atoms, 24 k-points) on 16 vCPUs (AMD EPYC), summing to 4.5 min.", "r²SCAN+U single point, 2 runs (20 atoms, 49 k-points, spin-polarised): 14 to 22 s each on 4 vCPUs (AMD EPYC).", "UppASD, classical Heisenberg Monte Carlo temperature scan with the model's ground state (2 spins and 24 couplings per cell, supercells of some thousands of spins): 24 s on 16 vCPUs (AMD EPYC).", "Together these used 82 vCPU-minutes."]}}